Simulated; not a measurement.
{"formula": "SmAu3Al7", "space_group": "R-3c", "property": "Mössbauer parameters", "of": {"nucleus": "197Au"}, "method": {"name": "r²SCAN", "program": "our DFT code", "known_error": "Those of linear gold(I) were 11 to 38% too small, and those of square-planar gold(III) up to 1.9 mm/s off, most of all where the measured one is near zero."}, "notes": ["Spin–orbit coupling is left out, which can move the gradients at and beside Au. In our tests it moved some heavy elements' by next to nothing, and Bi's in Bi₂Se₃ by over half.", "Where the asymmetry is near 1, the signs and Vzz's axis say little.", "The line was fitted to shifts from −1.47 to +2.45 mm/s, so one outside that range may be further off.", "The remaining notes are on the crystal's structure and ground state.", "Sm is calculated as trivalent, with its 4f electrons held in the core, so their moment and levels are left out. Its PAW file is pslibrary's, regenerated with an added f projector that was set by agreement with VASP.", "The ground state's values with spin–orbit coupling are our DFT code's without it, plus the changes that VASP finds in r²SCAN, since our DFT code can't add it with our PAW files that hold 4f electrons in the core."], "structure": {"cell": {"a": 8.086, "c": 21.027}, "sites": [["Sm", "6b", 0, 0, 0], ["Au", "18e", 0.3235, 0, 0.25], ["Al", "6a", 0, 0, 0.25], ["Al", "36f", 0.01, 0.2045, 0.1371]], "relaxed_in": "r²SCAN", "starting_structure": "a measured one from the Crystallography Open Database"}, "values": {"sites": {"Au": {"isomer_shift_mm_per_s": null, "quadrupole_splitting_mm_per_s": -0.74, "Vzz_1e21_V_per_m2": -6.24, "asymmetry": 0.83, "Vzz_axis": "at 23° to its shortest bond (to Al)"}}}, "ground_state": {"method": "r²SCAN", "program": "our DFT code", "energy_above_hull_meV_per_atom": 5, "magnetic_order_without_4f_moments": "none"}, "notes_on_the_results": {"notes": ["The parameters are for atoms at rest. Velocities are for the γ ray of 77.3 keV. The splitting has the sign of eQVzz, for the ground level's tabulated quadrupole moment Q of +547 mb (Stone, IAEA, INDC(NDS)-0833, 2021).", "At Au the isomer shift comes out as +4.62 mm/s.", "At Au, a coarser mesh of k-points changes the quadrupole splitting by 0.05 mm/s.", "By Löwdin's projections in our DFT code, Au's d orbitals hold 9.49 electrons, and dxy + dx²−y² − (dxz + dyz)/2 − dz² is 0.00, with z along the axis of Vzz. These counts move charge from anions to cations, so they compare only between sites with like neighbours, and to about 0.03 electron. A positive imbalance makes Vzz more positive, but uneven p orbitals, which aren't counted, often outweigh it.", "The isomer shift is against a source in Pt, from the density at the nucleus by a straight line that is fitted to the measured shifts of 12 sites. It misses those by nearly a fifth of their range, so the shift isn't given as a value. Any hyperfine field from the 4f moments of Sm is left out."]}, "run_times": {"this_property": ["Our DFT code, r²SCAN single point with electric field gradients (22 atoms, 8×8×8 k-mesh): 2.9 min on 4 vCPUs (Intel Xeon).", "Our DFT code, r²SCAN single point with electric field gradients on a coarser k-mesh as a check (22 atoms, 6×6×6 k-mesh): 41 s on 4 vCPUs (Intel Xeon).", "Our DFT code, r²SCAN single point (22 atoms, 6×6×6 k-mesh): 14 s on 16 vCPUs (AMD EPYC).", "Together these used 18 vCPU-minutes."]}}